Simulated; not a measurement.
{"material": "amorphous Ge₅Te₅₉Se₃₆", "family": "selector and phase-change alloys", "design": {"base": "Te", "second": "Se", "second_percent": 36, "third": "Ge", "third_percent": 5, "fourth": null, "fourth_percent": 0}, "nominal_atomic_percent": {"Ge": 5.0, "Se": 36.0, "Te": 59.0}, "method": "One cell of this glass, which learned potentials quenched from the melt and DFT then relaxed. One cell's values scatter about the glass's. The melts were cooled under a load, which was chosen to bring six trial glasses near their measured densities. So fast a quench leaves more disorder than a real glass has, and the composition may really crystallise or unmix. VASP then calculated the cells in r²SCAN+rVV10 at one k-point, without spin. A cell counts as relaxed if no force is over 0.15 eV/Å. A learned potential proposes how the ions follow a strain or a field, and directions in which it slides are pinned. That can leave one cell's modulus a fifth too high. The moduli are Voigt's averages, an upper bound. Neighbours are counted within 0.4 Å of the sum of their covalent radii but not across four-membered rings, and their means are over the atoms. The mean bond length averages each kind of bond's median. The formation energy is from the elements' crystals and molecules, whose runs had their own cutoff and k-meshes, with no correction. The electrons' responses are plain r²SCAN's. The spectrum is of independent electrons on a finer mesh, with the empty bands raised by HSE06's shift. Tauc's line is fitted where α is 100,000 to 400,000 per cm. The index is at 1550 nm, from that spectrum alone. The index leaves out the defects' absorption, below the Tauc gap or under 0.25 eV in r²SCAN. A nearly gapless cell's index can be a fifth from the others'.", "check_against_measurements": {"summary": "Against measurements on chalcogenide films and glasses, this method's mean error, and its root-mean-square error in a change, were: density 3% low and 4% (32 cases, and 1 with no value); Young's modulus 14% low and 20% (32 cases); index 7% high and 11% (18 cases); dielectric constant κ 4% high and 24% (8 cases, and 2 with no value); Tauc gap 22% low and 29% (27 cases). Over amorphous materials of all sorts, they were 1% high and 2% for 50 bond lengths, and 1% high and 13% for 53 coordination numbers. Between like materials the Tauc gap did no better than predicting no change. There were too few cases to judge dielectric constant κ. No formation energy or thermal conductivity was compared.", "properties": {"density": {"bar": "met", "least_change_taken_as_resolved": "10%"}, "Young's modulus": {"bar": "missed, with an error in a change of 20%, against a bar of 13% and 44% for predicting no change", "least_change_taken_as_resolved": "22%"}, "refractive index": {"bar": "missed, with an error in a change of 11%, against a bar of 3.5% and 22% for predicting no change", "least_change_taken_as_resolved": "13%"}, "mean bond length": {"bar": "missed, with an error in a change of 2.7% among films, against a bar of 2% and 22% for predicting no change", "least_change_taken_as_resolved": "4%"}, "mean coordination number": {"bar": "missed, with an error in a change of 13% (15% among films), against a bar of 10% and 69% for predicting no change", "least_change_taken_as_resolved": "17%"}}, "failed": {"Tauc gap, between like materials": "an error in a change of 29%, against a bar of 9% and 24% for predicting no change"}}, "atoms_in_the_cell": {"Ge": 5, "Se": 36, "Te": 59}, "density_g_per_cm3": 5.224, "youngs_modulus_gpa": 18.717, "mean_coordination": 2.18, "mean_bond_length_angstrom": 2.637, "formation_energy_ev_per_atom": 0.06, "bulk_modulus_gpa": 14.096, "shear_modulus_gpa": 7.319, "failures": [], "structure_from_the_learned_potential": {"cubic_cell_side_angstrom": 14.977, "positions_angstrom": {"Ge": [[5.302, 4.527, 12.294], [3.287, 2.167, 12.244], [6.328, 3.467, 4.615], [9.493, 7.621, 1.311], [4.669, 5.598, 6.051]], "Se": [[9.275, 6.419, 8.256], [11.898, 11.078, 5.005], [7.001, 12.207, 1.838], [11.301, 6.245, 5.217], [5.398, 1.31, 4.65], [6.113, 5.968, 13.974], [5.166, 13.486, 7.36], [8.815, 8.786, 14.361], [2.918, 4.52, 12.021], [1.751, 1.196, 13.742], [10.246, 8.885, 3.144], [4.967, 5.206, 3.713], [2.888, 0.907, 10.271], [2.504, 4.702, 6.129], [9.918, 6.791, 10.489], [5.189, 7.496, 7.36], [0.917, 1.304, 6.585], [6.353, 5.199, 10.298], [13.932, 4.244, 14.007], [14.384, 5.212, 2.859], [5.568, 2.241, 12.955], [11.05, 5.854, 1.041], [1.515, 10.928, 11.753], [6.438, 4.218, 6.883], [4.149, 7.986, 10.981], [7.444, 6.623, 2.145], [8.78, 14.277, 13.215], [3.601, 1.766, 2.327], [7.833, 12.681, 9.764], [8.406, 3.224, 3.484], [2.471, 11.645, 4.328], [1.907, 7.942, 2.115], [0.031, 12.918, 14.869], [1.775, 13.499, 5.615], [3.61, 11.036, 0.762], [4.839, 9.236, 3.919]], "Te": [[10.815, 10.198, 8.626], [5.935, 14.072, 0.428], [7.165, 4.332, 0.97], [12.656, 6.918, 9.179], [1.181, 10.082, 0.847], [3.491, 14.261, 1.76], [5.852, 11.243, 12.815], [14.902, 1.808, 4.183], [6.165, 12.887, 4.268], [6.033, 11.317, 8.51], [7.426, 8.941, 4.067], [0.157, 6.975, 7.699], [12.156, 2.154, 5.039], [1.95, 2.932, 0.618], [8.639, 8.807, 7.528], [2.483, 4.562, 8.678], [4.789, 13.361, 11.325], [14.231, 14.395, 10.387], [11.002, 1.293, 1.134], [0.022, 6.14, 0.585], [13.422, 11.735, 10.331], [12.921, 4.672, 6.492], [8.54, 3.794, 10.53], [11.177, 11.916, 0.87], [2.405, 13.12, 12.766], [6.543, 9.159, 11.119], [12.089, 5.344, 12.546], [5.33, 9.105, 0.95], [13.836, 1.708, 1.101], [8.891, 11.82, 14.166], [13.761, 10.843, 3.282], [2.675, 12.903, 7.903], [8.292, 11.427, 5.198], [7.877, 0.518, 3.919], [12.61, 7.204, 3.248], [12.159, 1.485, 12.96], [12.419, 0.75, 8.672], [1.382, 9.103, 8.968], [14.614, 2.563, 8.381], [4.277, 2.381, 8.72], [14.725, 14.27, 2.167], [11.022, 14.854, 3.523], [11.245, 8.837, 12.796], [9.753, 4.724, 14.009], [0.783, 9.789, 4.94], [9.946, 13.031, 7.944], [14.659, 11.099, 7.881], [11.066, 14.169, 12.021], [10.106, 2.838, 7.146], [11.962, 3.143, 10.649], [12.497, 13.224, 6.322], [7.738, 1.164, 10.203], [13.679, 8.61, 11.149], [2.649, 8.861, 12.843], [8.297, 0.768, 7.464], [13.138, 11.08, 14.143], [3.695, 6.865, 0.468], [9.685, 10.778, 11.262], [3.883, 9.476, 6.365]]}}, "structure_relaxed_by_dft": {"cubic_cell_side_angstrom": 15.055, "positions_angstrom": {"Ge": [[5.251, 4.598, 12.438], [3.228, 2.196, 12.307], [6.284, 3.418, 4.748], [9.468, 7.422, 1.329], [4.625, 5.598, 6.12]], "Se": [[9.142, 6.634, 8.338], [11.988, 10.804, 5.487], [7.141, 12.458, 1.761], [11.696, 6.511, 5.151], [5.414, 1.238, 4.797], [6.079, 5.959, 14.189], [5.252, 13.511, 7.276], [8.757, 8.583, 14.468], [2.87, 4.563, 12.097], [1.678, 1.293, 13.861], [10.453, 8.803, 2.954], [4.922, 5.129, 3.785], [2.793, 0.966, 10.323], [2.46, 4.73, 6.25], [9.912, 7.035, 10.541], [5.245, 7.532, 7.353], [0.954, 1.363, 6.608], [6.345, 5.285, 10.45], [13.968, 4.335, 13.794], [14.493, 5.126, 2.578], [5.518, 2.292, 13.029], [10.9, 5.533, 1.038], [1.731, 11.033, 11.675], [6.399, 4.234, 7.003], [4.309, 8.095, 11.116], [7.45, 6.534, 2.304], [8.886, 14.313, 13.136], [3.547, 1.748, 2.383], [7.914, 12.793, 9.799], [8.362, 3.213, 3.59], [2.333, 11.804, 4.24], [1.687, 8.109, 1.965], [14.791, 13.213, 14.439], [1.713, 13.602, 5.687], [3.671, 10.995, 1.319], [5.066, 9.438, 4.04]], "Te": [[10.981, 10.249, 8.923], [6.078, 14.338, 0.372], [7.103, 4.28, 1.086], [12.654, 7.21, 9.189], [1.255, 10.322, 0.659], [3.561, 14.416, 1.556], [5.936, 11.439, 12.881], [14.991, 1.714, 4.158], [6.267, 12.922, 4.234], [6.174, 11.429, 8.474], [7.532, 8.991, 4.221], [0.124, 7.028, 7.796], [12.336, 2.232, 4.872], [1.98, 3.006, 0.631], [8.915, 9.041, 7.461], [2.476, 4.621, 8.816], [4.852, 13.52, 11.318], [14.116, 14.384, 10.444], [10.991, 1.223, 1.159], [14.971, 6.174, 0.296], [13.649, 11.64, 10.497], [13.105, 4.751, 6.415], [8.513, 3.881, 10.682], [11.241, 12.117, 0.871], [2.585, 13.146, 12.849], [6.682, 9.258, 11.383], [11.928, 5.369, 12.527], [5.331, 9.184, 0.586], [13.778, 1.613, 1.098], [8.959, 11.98, 14.232], [13.581, 10.611, 3.514], [2.706, 12.879, 7.895], [8.524, 11.596, 4.989], [7.925, 0.518, 4.025], [12.818, 7.209, 2.984], [12.396, 1.515, 12.995], [12.427, 0.805, 8.614], [1.561, 9.066, 9.009], [14.638, 2.571, 8.345], [4.256, 2.425, 8.808], [14.766, 14.175, 1.785], [11.041, 14.912, 3.585], [11.148, 8.726, 12.985], [9.644, 4.561, 14.045], [0.821, 9.89, 4.97], [10.09, 13.065, 8.139], [14.898, 11.126, 8.016], [11.321, 14.24, 12.061], [10.209, 2.77, 7.244], [11.912, 3.132, 10.691], [12.622, 13.151, 6.416], [7.738, 1.246, 10.372], [13.718, 8.522, 11.386], [2.758, 8.996, 12.912], [8.412, 0.761, 7.643], [13.194, 11.095, 14.319], [3.596, 6.948, 0.568], [9.817, 10.82, 11.557], [3.93, 9.491, 6.43]]}}, "run_times": ["melt and quench on a learned NEP in LAMMPS, and an anneal on PET-MAD-S 1.6, 6 runs (100 atoms): 860 to 2,429 s each on 4 vCPUs (AMD EPYC).", "r²SCAN+rVV10 relaxation in VASP, 6 runs (100 atoms): 1,142 to 5,271 s each on 16 vCPUs (AMD EPYC).", "r²SCAN response to a field in VASP, 3 runs (100 atoms): 3,851 to 12,012 s each on 16 vCPUs (AMD EPYC).", "r²SCAN+rVV10 force constants in VASP, 2 runs (100 atoms): 878 to 1,213 s each on 16 vCPUs (AMD EPYC).", "r²SCAN+rVV10 elastic constants in VASP, 5 runs (100 atoms): 1,055 to 5,100 s each on 16 vCPUs (AMD EPYC, Intel Xeon).", "HSE06 levels in VASP, 4 runs (100 atoms): 247 to 415 s each on 16 vCPUs (AMD EPYC).", "r²SCAN optical spectrum in VASP, 4 runs (100 atoms): 517 to 881 s each on 16 vCPUs (AMD EPYC, Intel Xeon).", "r²SCAN response to a field in VASP, with no result: 187 s on 16 vCPUs (AMD EPYC)."]}